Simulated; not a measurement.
{"formula": "Ba3ZrV2O9", "space_group": "C2", "property": "band gap", "method": {"name": "HSE06, without phonons or spin–orbit coupling", "program": "dft", "known_error": "In our tests on seven magnetic oxides of Ti or V, HSE06's gap was 0.9 to 2.2 eV wider than the measured one."}, "notes": ["Whether the gap is direct is judged in the zone of the magnetic cell, which is twice as large as the crystal's primitive cell and folds its bands.", "Excitations within a partly filled d shell can absorb light far below this gap.", "The remaining notes are on the crystal's structure and ground state.", "r²SCAN+U can choose the wrong magnetic order, or give one to a crystal that really has none.", "A U can give moments to a compound with one d electron that really has none, as it does the metal SrVO₃, and VO₂, whose ions really pair.", "With a U, an order of the d orbitals can distort a crystal far more than it really does."], "caution": "The crystal's structure or ground state is in some doubt; see the notes after the results.", "structure": {"cell": {"a": 9.952, "b": 5.704, "c": 7.016, "beta": 90.56}, "sites": [["Ba", "2a", 0, 0, 0], ["Ba", "4c", 0.1667, 0.4995, 0.3278], ["Zr", "2b", 0, 0.9982, 0.5], ["V", "4c", 0.1635, 0.4904, 0.8353], ["O", "2a", 0, 0.507, 0], ["O", "4c", 0.0841, 0.2593, 0.6739], ["O", "4c", 0.089, 0.7409, 0.6792], ["O", "4c", 0.1715, 0, 0.3305], ["O", "4c", 0.2459, 0.2852, 0.9919]], "relaxed_in": "r²SCAN+U (U = 1 eV on V)", "starting_structure": "a calculated one from the Alexandria database"}, "values": {"band_gap_eV": 2.54, "gap_type": "indirect, but nearly direct", "least_direct_gap_eV": 2.56, "sizes_of_the_largest_moments_within_atomic_spheres_μB": {"V": 0.75}}, "ground_state": {"method": "r²SCAN+U", "program": "dft", "energy_above_hull_meV_per_atom": 45, "band_gap_eV": 1.12, "magnetic_order": "antiferromagnetic"}, "notes_on_the_results": {"notes": ["The remaining notes are on the crystal's structure and ground state.", "The crystal's relaxation began in space group P-3m1 with 15 atoms in the primitive cell, and didn't keep that symmetry.", "The lowest calculated mixture of competing phases rests on the fitted energy of V, with which that metal's compounds are usually off by 0.1 eV for each of its atoms, and seldom by over 0.3. Alloys and other metal-rich compounds of V are left out in r²SCAN+U, and one of them might lower the mixture."]}, "run_times": {"this_property": ["HSE06 single point with band energies (30 atoms, 30 k-points, bands at 4 k-points, spin-polarised): 2.4 min on 16 vCPUs (AMD EPYC)."]}}